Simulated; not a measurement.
{"formula": "CaRh2PdGa4", "space_group": "R-3m", "property": "Bader charges", "method": {"name": "r²SCAN, with Bader's analysis of the density", "program": "our DFT code", "known_error": "In our tests on over 100 crystals, our DFT code's and VASP's mean charges of an element differed by 0.01 e in the median, and by about 0.3 e at most, in perchlorates, where our DFT code's match a calculation with all the electrons."}, "notes": ["Sites are numbered by element in the order of the structure's list, and are given only where an element's atoms differ by 0.05 e or more.", "A Bader charge is not an oxidation state: in a salt it's usually smaller, and in an alloy it also counts how the atoms share the space.", "Our own script averages the atoms' charges, and gives any maximum of the density on a bond between two like atoms of a non-metal or metalloid to those atoms.", "Electrons between the atoms, as in an electride, count as an atom's unless the density has a maximum there."], "structure": {"cell": {"a": 4.213, "c": 26.784}, "sites": [["Ca", "3a", 0, 0, 0], ["Rh", "6c", 0, 0, 0.2304], ["Pd", "3b", 0, 0, 0.5], ["Ga", "6c", 0, 0, 0.1304], ["Ga", "6c", 0, 0, 0.4025]], "relaxed_in": "r²SCAN", "starting_structure": "a calculated one from the Alexandria database"}, "values": {"mean_charges_e": {"Ca": 1.39, "Rh": -0.89, "Pd": -0.51, "Ga": 0.23}, "charges_of_unlike_sites_e": {"Ga1": 0.56, "Ga2": -0.11}, "mean_basin_volumes_Å3": {"Ca": 14.8, "Rh": 20.5, "Pd": 15.7, "Ga": 16.4}}, "ground_state": {"method": "r²SCAN", "program": "our DFT code", "energy_above_hull_meV_per_atom": 102, "magnetic_order": "none"}, "run_times": {"this_property": ["Our DFT code, r²SCAN single point with Bader charges (8 atoms, 722 k-points): 42 s on 4 vCPUs (Intel Xeon)."]}}